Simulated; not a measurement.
{"formula": "Fe4B3", "space_group": "C2/c", "property": "relaxed structure and formation energy", "method": {"name": "r²SCAN", "program": "dft", "known_error": "On magnetic metals in our tests, it missed measured formation enthalpies by 0.08 eV per atom and volumes by 2% on average. Its competing phases and elements may have used one too. Put on one zero, their energies agreed within 0.13 meV per atom in nine of ten, but about one magnetic run in fifty ended in another state."}, "notes": ["A learned potential took the relaxation's first steps, and DFT finished it. No distortion of lower symmetry was looked for, except any that an order of spins or orbitals brings, so the crystal may be unstable against one.", "The hull is built from a list of measured and predicted phases of these elements, in the same method. Most of those were relaxed by a learned potential and then loosely by DFT, which in a few left the potential's cell as it was.", "In our tests the cohesive energies of 22 transition metals missed by 0.4 eV per atom on average, and a compound carries its elements' errors in proportion.", "The states at the Fermi level are averaged over about 0.1 eV.", "A label such as Fe1 counts that element's sites, in the structure's order.", "The formation energy is relative to ferromagnetic bcc Fe and α-rhombohedral B.", "r²SCAN puts the magnetic metals Cr, Fe and Co too low in energy beside many of their compounds, so one that has been made can seem unstable, most of all where that element is among its competing phases. In our tests, the formation energies of CoSb, Co₂P, Zr₂Co, HfCo₂, FeGe, FeSi and Cr₃Si lay about 0.1 to 0.2 eV per atom above measured ones, but those of Pt's alloys with Cr or Fe (CrPt₃, FePt, FePt₃ and Fe₃Pt) lay about as far below.", "r²SCAN can give a metal moments that are too large, or that the real one lacks, and can choose the wrong order."], "values": {"formation_energy_eV_per_atom": -0.221, "energy_above_hull_meV_per_atom": 36, "cohesive_energy_eV_per_atom": 5.54, "band_gap_eV": 0.0, "states_at_fermi_level_per_eV_per_atom": 0.47, "unenhanced_sommerfeld_coefficient_mJ_per_K2_per_mol_of_atoms": 1.11, "density_g_per_cm3": 7.02, "volume_Å3_per_atom": 8.65, "magnetic_order": "ferromagnetic", "kind_of_order_is_decided_in_this_method": true, "net_moment_μB_per_formula_unit": 8.61, "dimensions_of_bonding": 3, "is_polar": false, "nearest_neighbours_Å": {"B–B": 1.8, "Fe–B": 2.04}, "neighbours": {"Fe1": "6 B at 2.12 to 2.38 Å and 10 Fe at 2.51 to 2.93 Å", "Fe2": "5 B at 2.04 to 2.16 Å and 10 Fe at 2.51 to 2.93 Å", "B1": "2 B at 1.87 Å (175° apart) and 8 Fe at 2.14 to 2.38 Å", "B2": "2 B at 1.80 and 1.87 Å and 7 Fe at 2.04 to 2.23 Å"}, "lowest_mixture_of_other_formulas": [{"formula": "Fe3B2", "space_group": "P4/mbm", "share_of_atoms": 0.714, "formation_energy_eV_per_atom": -0.254, "structure_is_from": "OQMD"}, {"formula": "FeB", "space_group": "Cmcm", "share_of_atoms": 0.286, "formation_energy_eV_per_atom": -0.265, "structure_is_from": "the Materials Project"}], "energy_above_that_mixture_meV_per_atom": 36}, "structure": {"cell": {"a": 6.479, "b": 4.999, "c": 7.651, "beta": 102.22}, "sites": [["Fe", "8f", 0.0468, 0.2513, 0.4726], ["Fe", "8f", 0.1992, 0.4266, 0.7805], ["B", "4e", 0, 0.9251, 0.25], ["B", "8f", 0.2299, 0.0903, 0.9443]], "relaxed_in": "r²SCAN", "before_relaxation": {"source": "a guess, made by putting other elements into another crystal's structure, and relaxing or resizing it with learned potentials", "space_group": "C2/c", "cell": {"a": 6.485, "b": 5.018, "c": 7.622, "beta": 101.98}, "sites": [["Fe", "8f", 0.0449, 0.2494, 0.4715], ["Fe", "8f", 0.2, 0.4255, 0.7808], ["B", "4e", 0, 0.9213, 0.25], ["B", "8f", 0.2301, 0.0906, 0.9437]]}}, "notes_on_the_results": {"notes": ["Another structure of this formula, one built by analogy with a form of Ni₄B₃, in space group Pnma, lies 21 meV per atom below the crystal. That structure has a formation energy of −0.242 eV per atom and 8.6 Å³ per atom, and is listed with 28 atoms in its primitive cell. On its own mesh of k-points, that structure's gap is zero in r²SCAN.", "The relaxed crystal is itself among the listed phases, one built by analogy with a form of Ni₄B₃."]}, "run_times": {"relaxation_and_ground_state": ["The learned potential PET-OMat, first guess at the structure, which DFT may not use (14 atoms): 8 s on 4 vCPUs (AMD EPYC).", "r²SCAN single point, 2 runs (14 atoms): 12 s (75 k-points, spin-polarised) and 15 s (288 k-points, light settings) on 4 vCPUs (AMD EPYC).", "r²SCAN single point, 27 runs (spin-polarised): from 9 s (28 atoms, 144 k-points, light settings) to 93 s (56 atoms, 180 k-points) on 16 vCPUs (AMD EPYC), summing to 8.8 min.", "r²SCAN relaxation, 5 runs (spin-polarised): from 26 s (28 atoms, 150 k-points, 6 steps) to 83 s (56 atoms, 80 k-points, 7 steps) on 16 vCPUs (AMD EPYC), summing to 3.6 min.", "r²SCAN single point with band energies, 2 runs (14 atoms, 720 k-points, spin-polarised): 33 s (bands at 250 k-points) and 35 s (bands at 251 k-points) on 16 vCPUs (AMD EPYC).", "Together these used 3.6 vCPU-hours."]}}